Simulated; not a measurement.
{"series": "decomposition of an adsorbed fragment, as the reaction changes (crystal: Si; face: (001)-2×1; cover of the other sites: none; top layers: with its top layer of Ge; bridging the two atoms of one dimer (Ge and Ge))", "what_changes": "the reaction", "about": "These values are gathered from the members' own records, and the series may have further members that aren't given here. A pair of members is compared in the methods that have both. The methods disagree on it if two put it in opposite orders, each by more than any stated margin, and it's otherwise too close to tell if one is within that margin. Signs are counted likewise. A percentage is null where the mean size is within the margin. Agreement between methods doesn't show that they're right.", "quantities": [{"quantity": "the barrier from the lowest earlier minimum on the surface to the saddle, in eV"}, {"quantity": "the largest rise on the whole way from the reactants to the products, any desorption included, in eV"}, {"quantity": "the reaction energy, in eV", "methods_and_checks": ["Plane-wave PAW DFT on slabs in the DFT code, with no zero-point terms. A learned potential proposed the structures, r²SCAN+rVV10 converged them, and any other method is a single point on those. This sort of step missed our check against measurements. Against a barrier that we estimated from the measured lifetime of SiH₃ on Si(001) and an assumed prefactor, with zero-point terms added and the lowest of our mechanisms, r²SCAN+rVV10 was 0.34 eV too low (36% of its size). On the same structures the error was 0.34 eV (37%) in HSE06-D3(BJ), 0.53 eV (56%) in rev-vdW-DF2, 0.40 eV (43%) in RPBE. RPBE has no dispersion term, so can put a state that dispersion binds, as it does a large adsorbed molecule, far too high. The methods' agreement is therefore also counted without it."], "members": [{"member": "BH* → B* + H*", "note": "Its own record lists a doubt. The program warned of one of its states in rev-vdW-DF2 and RPBE.", "r²SCAN+rVV10": -0.12, "HSE06-D3(BJ)": 0.0, "rev-vdW-DF2": 0.0, "RPBE": -0.04}, {"member": "GaCH₃* → Ga* + CH₃*", "note": "Its own record lists a doubt. ", "r²SCAN+rVV10": -0.95, "HSE06-D3(BJ)": -0.94, "rev-vdW-DF2": -0.97, "RPBE": -0.77}, {"member": "GeH₂* → GeH* + H*", "note": "Its own record lists a doubt.", "r²SCAN+rVV10": -0.08, "HSE06-D3(BJ)": -0.02, "rev-vdW-DF2": -0.05, "RPBE": 0.0}, {"member": "PH* → P* + H*", "note": "Its own record lists a doubt.", "r²SCAN+rVV10": 0.38, "HSE06-D3(BJ)": 0.46, "rev-vdW-DF2": 0.31, "RPBE": 0.4}, {"member": "SiCl₂* → SiCl* + Cl*", "r²SCAN+rVV10": 0.44, "HSE06-D3(BJ)": 0.45, "rev-vdW-DF2": 0.28, "RPBE": 0.41}, {"member": "SiH₂* → SiH* + H*", "note": "Its own record lists a doubt.", "r²SCAN+rVV10": 0.49, "HSE06-D3(BJ)": 0.58, "rev-vdW-DF2": 0.65, "RPBE": 0.67}], "agreement": {"margin": 0.03, "all methods but RPBE": {"on_each_member's_sign": {"agree": 4, "disagree": 0, "too_close_to_tell": 2}, "on_each_pair's_order": {"agree": 13, "disagree": 1, "too_close_to_tell": 1}}, "all methods": {"on_each_member's_sign": {"agree": 4, "disagree": 0, "too_close_to_tell": 2}, "on_each_pair's_order": {"agree": 13, "disagree": 1, "too_close_to_tell": 1}}, "HSE06-D3(BJ) against r²SCAN+rVV10": {"on_each_member's_sign": {"agree": 4, "disagree": 0, "too_close_to_tell": 2}, "on_each_pair's_order": {"agree": 13, "disagree": 0, "too_close_to_tell": 2}, "mean_difference": 0.0617, "mean_absolute_difference_as_percent_of_the_mean_size": 15.0, "mean_absolute_difference_in_changes_between_members_as_percent_of_their_mean_size": 8.7}, "rev-vdW-DF2 against r²SCAN+rVV10": {"on_each_member's_sign": {"agree": 5, "disagree": 0, "too_close_to_tell": 1}, "on_each_pair's_order": {"agree": 13, "disagree": 1, "too_close_to_tell": 1}, "mean_difference": 0.01, "mean_absolute_difference_as_percent_of_the_mean_size": 22.8, "mean_absolute_difference_in_changes_between_members_as_percent_of_their_mean_size": 23.8}, "RPBE against r²SCAN+rVV10": {"on_each_member's_sign": {"agree": 5, "disagree": 0, "too_close_to_tell": 1}, "on_each_pair's_order": {"agree": 14, "disagree": 0, "too_close_to_tell": 1}, "mean_difference": 0.085, "mean_absolute_difference_as_percent_of_the_mean_size": 23.2, "mean_absolute_difference_in_changes_between_members_as_percent_of_their_mean_size": 16.4}}}]}